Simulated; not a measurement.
{"material": "Ni(111) on LaOCl(001) (matlockite structure)", "family": "metal films on oxides and halides", "design": {"metal": "Ni(111)", "substrate": "LaOCl(001)"}, "interface": "Ni(111) on LaOCl(001) (matlockite structure)", "metal_structure": "fcc", "model": "A clean film on a clean face, at 0 K. It is strained to a common cell with at least six of its atoms to a layer, and never to a smaller one or a multiple of that, even where the two lattices match, so it usually meets the face at many different sites. The work of adhesion is the work to part them, or twice the metal's surface energy if that is less. The contact angle follows from it by the Young–Dupré equation.", "method": "r²SCAN+rVV10 with PAW at 450 eV, in the DFT code. The learned potential PET-MAD searched for the face's reconstruction and the film's placing, and DFT relaxed the lowest that it found, with the ceramic's lower half held and the film's outer layers rigid. There is no dipole correction. Each material's crystal and surface energy, and an insulator's band edges, were calculated once beforehand, and aren't among this design's timed runs.", "check_against_measurements": {"summary": "The work of adhesion was compared with published wetting, mostly read at second hand (Harding 1970, Ogino 1973, Li 1992, Gladkikh 2015, and others). Nearly all is of liquid drops, whose works were divided by 0.78, the median ratio of the liquids' measured tensions to the calculated surface energies. On 46 pairs, changes were 0.73 J/m² off, against 0.84 for predicting none, but changes of substrate alone were no better than predicting none, and Fe, Co and Ni on silica came out about 1 J/m² too low. So the least change is supported only for a change of metal. A single contact angle, fitted to all pairs, does better, at 0.60. Pairs that reacted in the laboratory were left out, though some are allowed here, such as Ti on MgO. The angle was not scored, and the height and the barrier are unchecked. Three pairs that were found later, on Y₂O₃ and BaTiO₃, were missed by 0.4 to 0.6 J/m², and leave those figures nearly as they are. Only 16 of the listed crystals were compared, so the rest are unchecked, as are films of Sb, Bi and compounds.", "properties": {"work of adhesion": {"bar": "missed, with an error in a change of 0.73 J/m² where at most 0.45 was allowed, and 73% of signs right where 80% were needed", "least_change_taken_as_resolved": "0.8 J/m²"}}, "failed": {"a work of adhesion's change between two substrates": "an error in a change of 0.68 J/m², against a bar of 0.45 and 0.60 for predicting no change"}}, "known_limit": "The work to part is the strained film's, while the metal's surface energy is the unstrained one. The contact angle, the cap on the work of adhesion and any interface energy therefore mix the two, and may be biased where the strain changes the film's area by over 5%, as it does in this cell. The size of that bias wasn't calculated.", "warnings": ["The pair was screened for reactions by a potential with no spin, which can miss this metal's."], "work_of_adhesion_J_per_m2": 0.63, "work_to_part_J_per_m2": 0.63, "work_to_part_before_sides_relax_J_per_m2": 0.7, "work_to_part_by_PET_MAD_J_per_m2": 0.39, "given_back_as_sides_relax_J_per_m2": {"film": 0.04, "ceramic": 0.04}, "contact_angle_degrees": 138, "metal_surface_energy_J_per_m2": 2.47, "ceramic_surface_energy_mean_of_both_faces_J_per_m2": 0.38, "first_layer_above_highest_ceramic_atom_angstrom": 2.18, "first_layer_to_nearest_ceramic_atom": {"Ni–Cl": {"least_angstrom": 2.32, "mean_angstrom": 2.8, "film_atoms": 15, "film_atoms_near_the_least": 6, "near_means_within_angstrom": 0.35}, "Ni–La": {"least_angstrom": 3.61, "mean_angstrom": 3.9, "film_atoms": 15, "film_atoms_near_the_least": 8, "near_means_within_angstrom": 0.35}, "Ni–O": {"least_angstrom": 4.78, "mean_angstrom": 4.88, "film_atoms": 15, "film_atoms_near_the_least": 15, "near_means_within_angstrom": 0.35}}, "in_the_top_angstrom_of_a_cell_of_the_bare_face": "1 Cl", "area_angstrom2": 84.1, "film_principal_strains": [0.0583, 0.0184], "angle_as_laid_between_film_shortest_in_plane_bond_and_face_shortest_repeat_degrees": 12.5, "k_mesh": [3, 3, 1], "electron_barrier_with_HSE06_edges_eV": 1.77, "ceramic_HSE06_gap_on_its_mesh_eV": 5.64, "barrier_range_over_the_middle_atoms_eV": 0.09, "barrier_definition": "The bulk's HSE06 conduction edge, lined up on the electrostatic potential at the slab's middle atoms, less the slab's r²SCAN+rVV10 Fermi level. The range is the span of those atoms' line-ups. That span is between single sites of a thin, relaxed slab, and isn't the mean's error. In 173 test designs the innermost atoms alone moved the mean by at most about 0.25 eV.", "bulk_HSE06_and_r2SCAN_edges_seconds_on_16_CPUs": 13, "crystals": ["LaOCl is indexed in P4/nmm, with a = 4.102 Å, c = 6.897 Å, as DFT relaxed it. It started from the Crystallography Open Database's entry 2101549, which PET-MAD relaxed first."], "structure_relaxed_by_PET_MAD": {"cell_angstrom": [[4.102, 8.203, 0.0], [-8.203, 4.102, 0.0], [0.0, 0.0, 31.14]], "elements": ["Cl", "Cl", "Cl", "Cl", "Cl", "La", "La", "La", "La", "La", "O", "O", "O", "O", "O", "O", "O", "O", "O", "O", "La", "La", "La", "La", "La", "Cl", "Cl", "Cl", "Cl", "Cl", "Cl", "Cl", "Cl", "Cl", "Cl", "La", "La", "La", "La", "La", "O", "O", "O", "O", "O", "O", "O", "O", "O", "O", "La", "La", "La", "La", "La", "Cl", "Cl", "Cl", "Cl", "Cl", "Ni", "Ni", "Ni", "Ni", "Ni", "Ni", "Ni", "Ni", "Ni", "Ni", "Ni", "Ni", "Ni", "Ni", "Ni", "Ni", "Ni", "Ni", "Ni", "Ni", "Ni", "Ni", "Ni", "Ni", "Ni", "Ni", "Ni", "Ni", "Ni", "Ni", "Ni", "Ni", "Ni", "Ni", "Ni", "Ni", "Ni", "Ni", "Ni", "Ni", "Ni", "Ni", "Ni", "Ni", "Ni", "Ni", "Ni", "Ni", "Ni", "Ni", "Ni", "Ni", "Ni", "Ni", "Ni", "Ni", "Ni", "Ni", "Ni", "Ni"], "positions_angstrom": [[-2.052, 4.1, 5.5], [-2.052, 8.202, 5.5], [-6.153, 4.1, 5.5], [2.05, 4.1, 5.5], [2.05, 8.202, 5.5], [-4.103, 6.151, 6.896], [-4.103, 10.253, 6.896], [-0.002, 2.05, 6.896], [-0.002, 6.151, 6.896], [-0.002, 10.253, 6.896], [-4.103, 4.1, 8.108], [-4.103, 8.202, 8.108], [4.1, 8.202, 8.108], [-0.002, 4.1, 8.108], [-0.002, 8.202, 8.108], [-2.052, 6.151, 8.108], [-2.052, 10.253, 8.108], [-6.154, 6.151, 8.108], [2.049, 6.151, 8.108], [-2.052, 2.05, 8.108], [-2.052, 4.1, 9.319], [-2.052, 8.202, 9.319], [-6.154, 4.1, 9.319], [2.049, 4.1, 9.319], [2.049, 8.202, 9.319], [-4.102, 6.152, 10.651], [-4.102, 10.254, 10.651], [0.0, 2.051, 10.651], [0.0, 6.152, 10.651], [-4.102, 2.051, 10.651], [-2.046, 4.099, 12.507], [-2.047, 8.204, 12.505], [-6.149, 4.1, 12.505], [2.053, 4.1, 12.508], [2.054, 8.204, 12.504], [-4.093, 6.149, 13.836], [-4.1, 10.246, 13.841], [0.009, 2.046, 13.843], [0.002, 6.152, 13.843], [0.011, 10.258, 13.841], [-4.091, 4.109, 15.076], [-4.091, 8.193, 15.077], [4.108, 8.194, 15.062], [0.008, 4.098, 15.068], [0.013, 8.211, 15.064], [-2.049, 6.153, 15.076], [-2.041, 10.253, 15.064], [-6.132, 6.144, 15.076], [2.05, 6.152, 15.073], [-2.033, 2.047, 15.08], [-2.036, 4.098, 16.292], [-2.043, 8.205, 16.283], [-6.145, 4.097, 16.281], [2.052, 4.1, 16.285], [2.057, 8.2, 16.284], [-4.068, 6.174, 17.687], [-4.151, 10.181, 17.563], [0.074, 2.047, 17.545], [-0.044, 6.151, 17.544], [0.044, 10.33, 17.586], [-0.631, 6.2, 19.729], [-1.228, 3.753, 19.816], [2.346, 9.474, 19.843], [1.823, 7.064, 19.843], [-2.515, 7.887, 19.823], [-3.126, 5.382, 19.728], [-3.664, 2.901, 19.732], [-0.104, 8.652, 19.851], [-4.473, 9.506, 19.73], [-5.049, 7.016, 19.741], [-5.616, 4.537, 19.836], [-2.028, 10.315, 19.869], [1.289, 4.564, 19.81], [-7.524, 6.211, 19.722], [-3.93, 11.958, 19.854], [0.35, 7.239, 21.728], [-0.182, 4.794, 21.716], [-0.727, 2.348, 21.729], [2.816, 8.079, 21.746], [-1.557, 8.888, 21.749], [-2.083, 6.412, 21.685], [-2.682, 3.978, 21.671], [0.912, 9.723, 21.737], [-3.476, 10.527, 21.741], [-4.028, 8.076, 21.689], [-4.554, 5.623, 21.719], [-0.994, 11.363, 21.732], [-5.91, 9.705, 21.715], [-6.467, 7.236, 21.675], [-7.029, 4.811, 21.724], [1.376, 8.306, 23.639], [0.829, 5.845, 23.639], [0.283, 3.384, 23.639], [-0.264, 0.923, 23.639], [-0.538, 9.946, 23.639], [-1.085, 7.485, 23.639], [-1.632, 5.024, 23.639], [-2.178, 2.564, 23.639], [-2.452, 11.587, 23.639], [-2.999, 9.126, 23.639], [-3.546, 6.665, 23.639], [-4.092, 4.204, 23.639], [-4.913, 10.767, 23.639], [-5.46, 8.306, 23.639], [-6.006, 5.845, 23.639], [-0.629, 6.118, 25.64], [-1.176, 3.657, 25.64], [2.379, 9.4, 25.64], [1.832, 6.939, 25.64], [-2.543, 7.759, 25.64], [-3.09, 5.298, 25.64], [-3.637, 2.837, 25.64], [-0.082, 8.579, 25.64], [-4.457, 9.4, 25.64], [-5.004, 6.939, 25.64], [-5.551, 4.478, 25.64], [-1.996, 10.22, 25.64], [1.285, 4.478, 25.64], [-7.465, 6.118, 25.64], [-3.91, 11.86, 25.64]]}, "structure_relaxed_by_DFT": {"cell_angstrom": [[4.102, 8.203, 0.0], [-8.203, 4.102, 0.0], [0.0, 0.0, 31.14]], "elements": ["Cl", "Cl", "Cl", "Cl", "Cl", "La", "La", "La", "La", "La", "O", "O", "O", "O", "O", "O", "O", "O", "O", "O", "La", "La", "La", "La", "La", "Cl", "Cl", "Cl", "Cl", "Cl", "Cl", "Cl", "Cl", "Cl", "Cl", "La", "La", "La", "La", "La", "O", "O", "O", "O", "O", "O", "O", "O", "O", "O", "La", "La", "La", "La", "La", "Cl", "Cl", "Cl", "Cl", "Cl", "Ni", "Ni", "Ni", "Ni", "Ni", "Ni", "Ni", "Ni", "Ni", "Ni", "Ni", "Ni", "Ni", "Ni", "Ni", "Ni", "Ni", "Ni", "Ni", "Ni", "Ni", "Ni", "Ni", "Ni", "Ni", "Ni", "Ni", "Ni", "Ni", "Ni", "Ni", "Ni", "Ni", "Ni", "Ni", "Ni", "Ni", "Ni", "Ni", "Ni", "Ni", "Ni", "Ni", "Ni", "Ni", "Ni", "Ni", "Ni", "Ni", "Ni", "Ni", "Ni", "Ni", "Ni", "Ni", "Ni", "Ni", "Ni", "Ni", "Ni"], "positions_angstrom": [[-2.052, 4.1, 5.5], [-2.052, 8.202, 5.5], [-6.153, 4.1, 5.5], [2.05, 4.1, 5.5], [2.05, 8.202, 5.5], [-4.103, 6.151, 6.896], [-4.103, 10.253, 6.896], [-0.002, 2.05, 6.896], [-0.002, 6.151, 6.896], [-0.002, 10.253, 6.896], [-4.103, 4.1, 8.108], [-4.103, 8.202, 8.108], [4.1, 8.202, 8.108], [-0.002, 4.1, 8.108], [-0.002, 8.202, 8.108], [-2.052, 6.151, 8.108], [-2.052, 10.253, 8.108], [-6.154, 6.151, 8.108], [2.049, 6.151, 8.108], [-2.052, 2.05, 8.108], [-2.052, 4.1, 9.319], [-2.052, 8.202, 9.319], [-6.154, 4.1, 9.319], [2.049, 4.1, 9.319], [2.049, 8.202, 9.319], [-4.102, 6.152, 10.651], [-4.102, 10.254, 10.651], [0.0, 2.051, 10.651], [0.0, 6.152, 10.651], [-4.102, 2.051, 10.651], [-2.056, 4.102, 12.476], [-2.05, 8.207, 12.477], [-6.148, 4.1, 12.479], [2.055, 4.099, 12.474], [2.052, 8.205, 12.475], [-4.099, 6.152, 13.805], [-4.099, 10.251, 13.807], [0.005, 2.048, 13.804], [-0.004, 6.155, 13.799], [0.002, 10.259, 13.81], [-4.099, 4.106, 15.044], [-4.099, 8.198, 15.027], [4.106, 8.196, 15.024], [0.001, 4.103, 15.003], [0.001, 8.211, 15.022], [-2.056, 6.155, 15.025], [-2.048, 10.257, 15.031], [-6.143, 6.148, 15.029], [2.044, 6.154, 15.011], [-2.042, 2.05, 15.018], [-2.042, 4.103, 16.242], [-2.048, 8.204, 16.244], [-6.15, 4.103, 16.25], [2.048, 4.102, 16.235], [2.052, 8.201, 16.231], [-4.071, 6.185, 17.575], [-4.143, 10.218, 17.478], [0.024, 2.07, 17.449], [-0.017, 6.133, 17.46], [0.03, 10.269, 17.497], [-0.63, 6.197, 19.701], [-1.236, 3.74, 19.789], [2.352, 9.452, 19.809], [1.818, 7.054, 19.812], [-2.519, 7.875, 19.804], [-3.122, 5.365, 19.708], [-3.657, 2.913, 19.69], [-0.109, 8.66, 19.786], [-4.474, 9.492, 19.705], [-5.05, 7.004, 19.708], [-5.628, 4.523, 19.802], [-2.025, 10.302, 19.815], [1.286, 4.548, 19.785], [-7.504, 6.202, 19.673], [-3.934, 11.948, 19.794], [0.351, 7.252, 21.697], [-0.184, 4.788, 21.705], [-0.724, 2.345, 21.708], [2.824, 8.082, 21.715], [-1.558, 8.891, 21.714], [-2.091, 6.428, 21.672], [-2.659, 3.984, 21.644], [0.915, 9.726, 21.714], [-3.467, 10.528, 21.716], [-4.024, 8.068, 21.674], [-4.561, 5.611, 21.704], [-0.991, 11.367, 21.705], [-5.917, 9.712, 21.701], [-6.462, 7.259, 21.645], [-7.021, 4.811, 21.689], [1.376, 8.314, 23.642], [0.829, 5.853, 23.642], [0.282, 3.392, 23.642], [-0.265, 0.932, 23.642], [-0.538, 9.955, 23.642], [-1.085, 7.494, 23.642], [-1.632, 5.033, 23.642], [-2.179, 2.572, 23.642], [-2.452, 11.596, 23.642], [-2.999, 9.135, 23.642], [-3.546, 6.674, 23.642], [-4.093, 4.213, 23.642], [-4.913, 10.775, 23.642], [-5.46, 8.314, 23.642], [-6.007, 5.853, 23.642], [-0.629, 6.127, 25.644], [-1.176, 3.666, 25.644], [2.378, 9.408, 25.644], [1.832, 6.947, 25.644], [-2.543, 7.768, 25.644], [-3.09, 5.307, 25.644], [-3.637, 2.846, 25.644], [-0.082, 8.588, 25.644], [-4.457, 9.408, 25.644], [-5.004, 6.947, 25.644], [-5.551, 4.486, 25.644], [-1.996, 10.228, 25.644], [1.285, 4.486, 25.644], [-7.465, 6.127, 25.644], [-3.91, 11.869, 25.644]]}, "run_times": ["search of a film's placings with PET-MAD (120 atoms): 184 s on 16 vCPUs (AMD EPYC).", "r²SCAN+rVV10 relaxation of a slab (120 atoms): 852 s on 60 vCPUs (AMD EPYC).", "r²SCAN+rVV10 relaxation of a slab, 4 runs (60 atoms): 33 to 501 s each on 16 vCPUs (AMD EPYC, Intel Xeon).", "r²SCAN+rVV10 levels of a slab (120 atoms): 242 s on 60 vCPUs (AMD EPYC)."]}